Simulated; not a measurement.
{"formula": "Rb4NaZn3F12", "space_group": "Im-3m", "property": "optical response and colour of a metal", "method": {"name": "r²SCAN", "program": "dft", "known_error": "In our tests on 21 metals, its reflectance near 633 nm missed the measured one by 4 percentage points in the median, but by 19 to 28 in copper, TiN and AuAl₂, and in an earlier test by 38 in VN."}, "notes": ["The spectrum is that of independent particles, without local fields or spin–orbit coupling. The free electrons' damping isn't calculated, but taken as 0.1 eV. The transitions between bands are smeared by 0.1 eV, and their lifetimes, which would smooth peaks and dips, are left out.", "A reflectance is a flat surface's at normal incidence, and the colour is that of its mirror reflection in daylight. They and ε are means over polarisations. The film is free-standing and has that mean ε, and the sunlight is AM1.5G. The sphere is far smaller than the wavelength, and a value for a range is a mean over photon energy.", "These are the figures of the magnetic order that is given, and can change much with that order. The plasma energy and colour can be far off if the moments are false.", "The lowest plasmon is taken as the first energy at which ε₁ rises through zero with an ε₂ under 2, or under 5 if that zero is sharp. The strongest peak of energy loss can lie far higher.", "The remaining notes are on the crystal's structure and ground state.", "Without a U, r²SCAN can turn an insulating oxide or halide with moments into a metal.", "r²SCAN can give a metal moments that are too large, or that the real one lacks, and can choose the wrong order."], "caution": "The crystal's structure or ground state is in some doubt; see the notes after the results.", "values": {"unscreened_plasma_energy_of_free_electrons_eV": 1.05, "lowest_plasmon_eV": 0.83, "interband_onset_eV": null, "width_of_clear_window_above_plasmon_eV": 1.87, "reflectance_percent": {"450 nm": 9, "550 nm": 3, "633 nm": 3, "650 nm": 2}, "permittivity_at_633_nm": {"ε1": 1.9, "ε2": 0.13}, "interband_ε2": {"0.5 eV": 1.0, "0.75 eV": 0.18, "1 eV": 0.15, "1.25 eV": 0.63, "1.5 eV": 0.42, "2 eV": 0.16, "3 eV": 0.83, "5 eV": 0.0}, "colour_CIELAB": {"L*": 22, "a*": 6, "b*": -18, "C*": 19}, "sunlight_absorbed_by_an_opaque_piece_percent": 91, "daylight_through_a_10_nm_film_percent": 98, "absorption_of_a_small_sphere_in_water_um2_per_um3": {"400 to 700 nm": 4.4, "700 to 1350 nm": 2.7}, "mean_interband_ε2_from_800_to_2500_nm": 0.4}, "structure": {"cell": {"a": 8.307}, "sites": [["Rb", "8c", 0.25, 0.25, 0.25], ["Na", "2a", 0, 0, 0], ["Zn", "6b", 0, 0.5, 0.5], ["F", "12d", 0.25, 0, 0.5], ["F", "12e", 0.2715, 0, 0]], "relaxed_in": "r²SCAN", "starting_structure": "a calculated one from the Alexandria database"}, "ground_state": {"method": "r²SCAN", "program": "dft", "energy_above_hull_meV_per_atom": 0, "magnetic_order": "ferromagnetic", "kind_of_order_is_decided_in_this_method": false}, "notes_on_the_results": {"notes": ["With the transitions between bands, the lowest plasmon lies at 0.83 eV, where the mean ε₁ rises through zero and ε₂, with the free electrons' part, is 0.32.", "Up to 8 eV, the mean ε₂ of the transitions between bands has local peaks of 0.75 at 1.3 eV and 1.5 at 2.8 eV. It is already over 1 at 0.3 eV, the lowest energy that is looked at, so no onset is given. But it falls under 1 higher up. Counting only energies below 5 eV, it stays there longest from 0.51 eV, and that stretch ends at 2.70 eV. It stays under 1 from the plasmon up to 2.70 eV, which is a clear window of 1.87 eV.", "Between 0.5 and 5 eV, a small sphere of it in water absorbs with its most prominent peak at 0.56 eV, where its cross-section for each volume is 48 μm² per μm³ and ε is −3.4 + 1.2i. The sphere's plasmon needs ε₁ near −3.5 and a small ε₂.", "The remaining notes are on the crystal's structure and ground state.", "The ground state's Fermi level lies about 0.2 eV below a gap of about 5.8 eV, with 1 hole between them for every 20 atoms. A functional without exact exchange, or a high symmetry, can spread out a carrier that the real crystal traps."]}, "run_times": {"this_property": ["r²SCAN single point with independent-particle optics (20 atoms, 7×7×7 k-mesh, 171 bands, k·p interpolation between the k-points, spin-polarised): 96 s on 16 vCPUs (Intel Xeon)."]}}